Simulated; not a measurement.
{"formula": "Bi2Se3", "space_group": "R-3m", "property": "surface energy and band edges", "of": {"face": "(0 0 0 1)", "termination": "Se, with Bi at 1.55 Å beneath it as cut"}, "method": {"name": "r²SCAN+rVV10 on a slab, with HSE06 for the band edges that are marked so", "program": "dft", "known_error": "In our tests on ten faces, ionisation energies were on average 0.4 eV off in HSE06 and 0.8 in r²SCAN, and up to 1.1 and 1.7 too low (MgO), and seven faces' affinities 0.3 and 0.4 eV off on average, and up to 0.9 and 1.2; the surface energy is untested."}, "notes": ["Layers, chains or molecules can stay where the learned potential left them, with forces under the limit, so the outer atoms' moves are unsure.", "The cut breaks no bond between nearest neighbours.", "The slab is bare and stoichiometric. A learned potential (PET-OMat) chose its cut and starting positions, from which r²SCAN+rVV10 relaxed it, with its middle held. A reconstruction may have been missed.", "The remaining notes are on the crystal's structure and ground state.", "Without spin–orbit coupling, the gap in r²SCAN+rVV10 of a compound of Pb, Bi or Po can be far wider than the real one, as it is in PbTe and Bi₂Te₃.", "With spin–orbit coupling a gap in r²SCAN+rVV10 is usually too narrow, so it needn't be nearer the real one than the gap without."], "caution": "Some of these results are doubtful; see the notes after them.", "structure": {"cell": {"a": 4.144, "c": 29.347}, "sites": [["Bi", "6c", 0, 0, 0.3992], ["Se", "3a", 0, 0, 0], ["Se", "6c", 0, 0, 0.2145]], "relaxed_in": "r²SCAN+rVV10", "starting_structure": "a measured one from the Crystallography Open Database", "slab": {"atoms": 15, "thickness_A": 29.3, "surface_cell": {"a": 4.14, "b": 4.14, "gamma": 120.0}}}, "values": {"surface_energy_J_per_m2": 0.15, "cleavage_energy_meV_per_A2": 18.7, "ionisation_energy_eV": 5.73, "electron_affinity_eV": 5.11, "ionisation_energy_hse06_eV": 5.88, "electron_affinity_hse06_eV": 5.06, "gap_at_face_eV": 0.62, "tensile_surface_stress_averaged_over_directions_N_per_m": 0.2, "outer_atoms_move_out_from_slab_middle_A": {"Se": -0.01}}, "ground_state": {"method": "r²SCAN+rVV10", "program": "dft", "energy_above_hull_meV_per_atom": 0, "magnetic_order": "none"}, "notes_on_the_results": {"notes": ["The values leave out spin–orbit coupling, which takes the crystal's gap from 0.62 to 0.00 eV, and can move both band edges. If it inverts the bands, the real face may have states that cross the gap."]}, "run_times": {"this_property": ["The learned potential PET-OMat, first guess at the structure, which DFT may not use (5 atoms): 34 s on 4 vCPUs (Intel Xeon).", "The learned potential PET-OMat, screening and relaxations of candidate slabs (at most 128 atoms, 14 faces): 1.8 min on 16 vCPUs (AMD EPYC).", "r²SCAN+rVV10 relaxation in a fixed cell (10 atoms, 36 k-points, cell with vacuum, 4 steps): 57 s on 4 vCPUs (AMD EPYC).", "r²SCAN+rVV10 relaxation in a fixed cell (15 atoms, 36 k-points, cell with vacuum, 2 steps): 16 s on 16 vCPUs (AMD EPYC).", "r²SCAN+rVV10 single point, 4 runs: from 11 s (5 atoms, 196 k-points) to 28 s (15 atoms, 49 k-points, cell with vacuum) on 4 vCPUs, summing to 81 s.", "r²SCAN+rVV10 single point with band energies (15 atoms, 49 k-points, bands at 16 k-points, cell with vacuum): 53 s on 16 vCPUs (Intel Xeon).", "r²SCAN+rVV10 single point with band energies (5 atoms, 121 k-points, bands at 1 k-point): 17 s on 4 vCPUs (Intel Xeon).", "HSE06 single point with band energies (5 atoms, 121 k-points, bands at 4 k-points): 2.9 min on 16 vCPUs (Intel Xeon).", "HSE06 single point (10 atoms, 16 k-points, cell with vacuum): 18 s on 16 vCPUs (AMD EPYC).", "Together these used 1.8 vCPU-hours."]}}